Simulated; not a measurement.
{"formula": "Ca2Cu4Ga3Sn", "space_group": "P-4m2", "property": "relaxed structure and formation energy", "method": {"name": "r²SCAN", "program": "dft", "known_error": "On alloys and other crystals with few anions or none in our tests, it missed measured formation enthalpies by 0.05 eV per atom and volumes by 1.5% on average. Its competing phases and elements may have used any of our builds. Put on one zero, their energies agreed within 0.13 meV per atom in nine of ten, but about one magnetic run in fifty ended in another state."}, "notes": ["A learned potential took the relaxation's first steps, and DFT finished it. No distortion of lower symmetry was looked for, except any that an order of spins or orbitals brings, so the crystal may be unstable against one.", "The values with spin–orbit coupling rest on a further run, with no atom moved. All the others leave it out.", "The hull is built from a list of measured and predicted phases of these elements, in the same method. Most of those were relaxed by a learned potential and then loosely by DFT, which in a few left the potential's cell as it was.", "In our tests the cohesive energies of 22 transition metals missed by 0.4 eV per atom on average, and a compound carries its elements' errors in proportion.", "The states at the Fermi level are averaged over about 0.1 eV.", "A label such as Cu1 counts that element's sites, in the structure's order.", "The formation energy is relative to fcc Ca, fcc Cu, α-Ga and grey Sn.", "Our list of phases has no other structure of this formula, so none was compared.", "r²SCAN puts grey tin, the reference for Sn, about 0.1 eV per atom too far below white tin, the metal (against the real difference in Mehl et al., arXiv:2010.07168). So a metal's formation energy can be about 0.1 eV too high for each Sn atom, as our fit to measured intermetallics also finds, with a wide scatter. That changes its energy above the hull only where elemental Sn is a competing phase."], "values": {"formation_energy_eV_per_atom": -0.325, "energy_above_hull_meV_per_atom": 53, "cohesive_energy_eV_per_atom": 3.48, "band_gap_eV": 0.0, "states_at_fermi_level_per_eV_per_atom": 0.37, "unenhanced_sommerfeld_coefficient_mJ_per_K2_per_mol_of_atoms": 0.87, "density_g_per_cm3": 6.01, "volume_Å3_per_atom": 18.28, "magnetic_order": "none", "formation_energy_with_spin_orbit_eV_per_atom": -0.325, "band_gap_with_spin_orbit_eV": 0.0, "states_at_fermi_level_with_spin_orbit_per_eV_per_atom": 0.37, "dimensions_of_bonding": 3, "is_polar": false, "nearest_neighbours_Å": {"Cu–Ga": 2.41, "Cu–Sn": 2.59, "Ca–Cu": 3.21}, "neighbours": {"Ca": "8 Cu (4 at 3.21 and 4 at 3.22 Å), 6 Ga (4 at 3.24 and 2 at 3.41 Å) and 2 Sn at 3.41 Å", "Cu1 and Cu2": "4 Ga at 2.43 Å, 4 Cu at 2.99 Å and 4 Ca at 3.22 Å [distorted cuboctahedron]", "Cu3": "3 Ga (1 at 2.41 and 2 at 2.59 Å), 2 Sn at 2.59 Å and 4 Ca at 3.21 Å", "Ga1": "4 Cu at 2.59 Å, 4 Sn at 2.99 Å and 4 Ca at 3.41 Å [distorted cuboctahedron]", "Ga2": "5 Cu (1 at 2.41 and 4 at 2.43 Å) and 4 Ca at 3.24 Å", "Sn": "4 Cu at 2.59 Å, 4 Ga at 2.99 Å and 4 Ca at 3.41 Å [distorted cuboctahedron]"}, "shortest_distances_of_other_pairs_Å": {"Ga–Ga": 3.83}, "lowest_mixture_of_other_formulas": [{"formula": "CaCu9Ga4", "space_group": "I4/mcm", "share_of_atoms": 0.622, "formation_energy_eV_per_atom": -0.201, "structure_is_from": "Alexandria"}, {"formula": "CaSn", "space_group": "Cmcm", "share_of_atoms": 0.178, "formation_energy_eV_per_atom": -0.75, "structure_is_from": "the Materials Project"}, {"formula": "CaGa2", "space_group": "P6_3/mmc", "share_of_atoms": 0.167, "formation_energy_eV_per_atom": -0.601, "structure_is_from": "the Materials Project"}, {"formula": "CaGaSn", "space_group": "P6_3/mmc", "share_of_atoms": 0.033, "formation_energy_eV_per_atom": -0.595, "structure_is_from": "the Materials Project"}], "energy_above_that_mixture_meV_per_atom": 53}, "structure": {"cell": {"a": 4.23, "c": 10.217}, "sites": [["Ca", "2g", 0, 0.5, 0.2382], ["Cu", "1a", 0, 0, 0], ["Cu", "1b", 0.5, 0.5, 0], ["Cu", "2g", 0, 0.5, 0.647], ["Ga", "1c", 0.5, 0.5, 0.5], ["Ga", "2g", 0, 0.5, 0.8833], ["Sn", "1d", 0, 0, 0.5]], "relaxed_in": "r²SCAN", "before_relaxation": {"source": "a calculated one from the Alexandria database", "space_group": "P-4m2", "cell": {"a": 4.226, "c": 10.531}, "sites": [["Ca", "2g", 0, 0.5, 0.2355], ["Cu", "1a", 0, 0, 0], ["Cu", "1b", 0.5, 0.5, 0], ["Cu", "2g", 0, 0.5, 0.6483], ["Ga", "1c", 0.5, 0.5, 0.5], ["Ga", "2g", 0, 0.5, 0.8799], ["Sn", "1d", 0, 0, 0.5]]}}, "notes_on_the_results": {"notes": ["No lower state came from starting with parallel spins."]}, "run_times": {"relaxation_and_ground_state": ["The learned potential PET-MAD, first guess at the structure, which DFT may not use (10 atoms): 13 s on 4 vCPUs (AMD EPYC).", "r²SCAN single point, 5 runs (10 atoms): from 14 s (196 k-points, light settings) to 35 s (196 k-points, spin-polarised, light settings) on 4 vCPUs (AMD EPYC), summing to 2.1 min.", "r²SCAN relaxation, 2 runs (10 atoms): 15 s (216 k-points, 6 steps) and 19 s (486 k-points, 5 steps) on 16 vCPUs (AMD EPYC).", "r²SCAN single point with band energies (10 atoms, 256 k-points, bands at 126 k-points): 16 s on 16 vCPUs (AMD EPYC).", "r²SCAN single point with density of states (10 atoms, 147 k-points, 1,176-point k-mesh for the density of states): 35 s on 4 vCPUs (AMD EPYC).", "r²SCAN+SOC single point with density of states (10 atoms, 147 k-points, 1,176-point k-mesh for the density of states): 54 s on 16 vCPUs (AMD EPYC).", "Together these used 39 vCPU-minutes."]}}